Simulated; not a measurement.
{"formula": "Pb2CdS3", "space_group": "Imm2", "property": "band gap", "method": {"name": "HSE06, without phonons or spin–orbit coupling, but for the values that name the coupling", "program": "dft", "known_error": "In our tests on 27 semiconductors to which it gave under 1 eV, HSE06 missed the measured gap by 0.2 eV on average."}, "notes": ["The change that spin–orbit coupling makes to the gap is from HSE06 made self-consistent with it.", "In our tests on 16 gaps under 4 eV, HSE06 with the coupling was 0.2 eV narrower than measured on average, and it can be 1 eV narrower in an ionic crystal.", "Coordinates of k are in the reciprocal axes of the conventional cell."], "structure": {"cell": {"a": 4.152, "b": 17.095, "c": 4.176}, "sites": [["Pb", "4d", 0, 0.3382, 0], ["Cd", "2a", 0, 0, 0.0575], ["S", "2b", 0, 0.5, 0.972], ["S", "4d", 0, 0.1509, 0.9745]], "relaxed_in": "r²SCAN+rVV10", "starting_structure": "a calculated one from the Alexandria database"}, "values": {"band_gap_eV": 0.99, "gap_type": "indirect", "valence_top_at": "zone-boundary point k = (0, 0.5, 0.5)", "conduction_bottom_at": "Γ", "least_direct_gap_eV": 1.53, "least_direct_gap_at": "zone-boundary point k = (0.5, 0.5, 0)", "band_gap_with_spin_orbit_eV": 0.92, "least_direct_gap_with_spin_orbit_eV": 1.09}, "ground_state": {"method": "r²SCAN+rVV10", "program": "dft", "energy_above_hull_meV_per_atom": 41, "band_gap_eV": 0.65, "band_gap_with_spin_orbit_eV": 0.58, "magnetic_order": "none"}, "run_times": {"this_property": ["HSE06 single point with band energies, 2 runs (6 atoms): 6 s (25 k-points, bands at 3 k-points) and 34 s (147 k-points, bands at 5 k-points) on 16 vCPUs.", "HSE06+SOC single point with band energies (6 atoms, 25 k-points, bands at 3 k-points): 29 s on 16 vCPUs (AMD EPYC).", "Together these used 18 vCPU-minutes."]}}